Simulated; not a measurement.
{"formula": "Y2RhPt3Ge4", "space_group": "P-4m2", "property": "optical response and colour of a metal", "method": {"name": "r²SCAN", "program": "dft", "known_error": "In our tests on 21 metals, its reflectance near 633 nm missed the measured one by 4 percentage points in the median, but by 19 to 28 in copper, TiN and AuAl₂, and in an earlier test by 38 in VN."}, "notes": ["The spectrum is that of independent particles, without local fields or spin–orbit coupling. The free electrons' damping isn't calculated, but taken as 0.1 eV. The transitions between bands are smeared by 0.1 eV, and their lifetimes, which would smooth peaks and dips, are left out.", "A reflectance is a flat surface's at normal incidence, and the colour is that of its mirror reflection in daylight. They and ε are means over polarisations. The film is free-standing and has that mean ε, and the sunlight is AM1.5G. The sphere is far smaller than the wavelength, and a value for a range is a mean over photon energy. The dip is the lowest clear local minimum from 390 to 750 nm, and its place is only rough.", "The lowest plasmon is taken as the first energy at which ε₁ rises through zero with an ε₂ under 2, or under 5 if that zero is sharp. The strongest peak of energy loss can lie far higher. Over 8 eV ε₁ often grazes zero, so the plasmon can be many eV wide, and another zero could have counted. Its energy hasn't been tested against measurement."], "structure": {"cell": {"a": 4.132, "c": 10.595}, "sites": [["Y", "2g", 0, 0.5, 0.2445], ["Rh", "1a", 0, 0, 0], ["Pt", "1b", 0.5, 0.5, 0], ["Pt", "2g", 0, 0.5, 0.6372], ["Ge", "1c", 0.5, 0.5, 0.5], ["Ge", "1d", 0, 0, 0.5], ["Ge", "2g", 0, 0.5, 0.8663]], "relaxed_in": "r²SCAN", "starting_structure": "a calculated one from the Alexandria database"}, "values": {"unscreened_plasma_energy_of_free_electrons_eV": 4.46, "least_unscreened_plasma_energy_over_polarisations_eV": 4.22, "polarisation_of_plasmon_and_onset": "none, as they are those of the mean ε", "lowest_plasmon_eV": 17.07, "interband_onset_eV": null, "reflectance_percent": {"450 nm": 42, "550 nm": 50, "633 nm": 56, "650 nm": 57}, "permittivity_at_633_nm": {"ε1": -4.1, "ε2": 17}, "dip_in_reflectance": {"wavelength_nm": 470, "reflectance_percent": 40}, "interband_ε2": {"0.5 eV": 40, "0.75 eV": 26, "1 eV": 24, "1.25 eV": 21, "1.5 eV": 21, "2 eV": 16, "3 eV": 11, "5 eV": 8.2}, "plasmonic_quality_−ε1/ε2_at_633_nm": 0.24, "colour_CIELAB": {"L*": 76, "a*": 3, "b*": 9, "C*": 9}, "sunlight_absorbed_by_an_opaque_piece_percent": 44, "daylight_through_a_10_nm_film_percent": 32, "width_of_hyperbolic_range_eV": 0.0, "absorption_of_a_small_sphere_in_water_um2_per_um3": {"400 to 700 nm": 19, "700 to 1350 nm": 6.2}, "mean_interband_ε2_from_800_to_2500_nm": 25}, "ground_state": {"method": "r²SCAN", "program": "dft", "energy_above_hull_meV_per_atom": 17, "magnetic_order": "none"}, "notes_on_the_results": {"notes": ["The free electrons' plasma energy is 4.46 eV (4.6 across c and 4.2 along c). The mean ε₁ first rises through zero at 2.50 eV, but with an ε₂ of 10 that is too damped to count as a plasmon. The lowest zero that is sharp, or has little loss, is the plasmon at 17.07 eV.", "The mean ε₂ of the transitions between bands is already over 1 at 0.3 eV, the lowest energy that is looked at, so no onset is given. A clear window, in which it stays under 1 just above the plasmon, is looked for only where the plasmon lies under 5 eV.", "At 633 nm, depending on the polarisation, it reflects 59% across c and 51% along c, a contrast of 8 points.", "Between 0.5 and 5 eV, a small sphere of it in water absorbs with its most prominent peak at 2.52 eV, where its cross-section for each volume is 23 μm² per μm³ and ε is 0.76 + 9.5i for the polarisation that absorbs most. By 5 eV that cross-section has risen further, to 50. The sphere's plasmon needs ε₁ near −3.5 and a small ε₂.", "From 5.03 eV to 6.88 eV, ε₁ is negative for one polarisation and positive for another, and that is the widest of several such stretches. But to count as hyperbolic it has to be larger in size than ε₂ in both, and no such range is 0.05 eV wide. Within that stretch it comes nearest at 5.64 eV, where ε is 1.8 + 6.8i across c and −1.7 + 7.6i along c."]}, "run_times": {"this_property": ["r²SCAN single point with independent-particle optics (10 atoms, 324 k-points, 162-point k-mesh for the optics, 160 bands, k·p interpolation between the k-points): 2.1 min on 4 vCPUs (AMD EPYC)."]}}